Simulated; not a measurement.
{"formula": "Zr2Ru5ZnB2", "space_group": "P4/mbm", "property": "orbital make-up of the electronic states", "method": {"name": "r²SCAN, with Löwdin's projections of the states", "program": "our DFT code", "known_error": "In our tests on 61 crystals, our DFT code and VASP agreed within 0.05 eV on a centre and 1 point on a share nine times in ten, but another choice of orbitals often changes a share by 10 to 60% of itself, and typically moves a centre by 0.1 eV, or by 0.3 for an early metal's d and 0.7 for a metal's p."}, "notes": ["Our DFT code projects the states on free atoms' orbitals, made orthogonal by Löwdin's method, and our own script averages over energy, so counts and shares are approximate.", "A shell's centre is the mean energy of the middle 80% of its filled states, over all its element's atoms, and its marks are the means around their 10% and 90% points. Its count includes its share of the bonds, so a formally empty shell has one too.", "In our tests against measurement (in arXiv:1505.05245 and arXiv:2007.11150), r²SCAN put the d states of Zn and Cd 1.6 to 3.2 eV too high.", "Energies are from the Fermi level, and states are counted down to −12 eV, or −17 for Zr 4d, Zn 3d and B 2p. A shell may have gaps between its marks, so its centre is a mean and needn't be a level. Weight in a distant band can pull a mark far out, and the centre too.", "Densities of states are of both spins, and are converged to about 5%, except beside narrow peaks and in dips. Those at the Fermi level are averaged over about 0.1 eV, so beside a steep edge they take in its tail.", "The rest of the states lies in shells that aren't named, such as most elements' outer s, or in no orbital, as between the atoms. Most metals' empty p shells aren't projected on, so their neighbours' counts and shares take in part of that weight."], "values": {"filled_shells": {"Zr 4d": {"electrons_per_atom": 2.8, "centre_eV": -2.69, "lower_mark_eV": -5.5, "upper_mark_eV": -0.7}, "Ru 4d": {"electrons_per_atom": 7.4, "centre_eV": -2.48, "lower_mark_eV": -5.2, "upper_mark_eV": -0.5}, "Zn 3d": {"electrons_per_atom": 9.9, "centre_eV": -6.88, "lower_mark_eV": -7.1, "upper_mark_eV": -6.3}, "B 2p": {"electrons_per_atom": 2.4, "centre_eV": -3.94, "lower_mark_eV": -5.8, "upper_mark_eV": -1.2}}, "states_at_the_fermi_level_per_eV_per_atom": 0.71, "mean_states_per_eV_per_atom_in_ranges_from_the_fermi_level": {"−1.5 to 0 eV": 0.97, "−0.3 to 0 eV": 0.81, "0 to 0.3 eV": 0.53, "0 to 1.5 eV": 0.36}, "shares_at_the_fermi_level_percent": {"Ru 4d": 71, "Zr 4d": 14, "B 2p": 3, "Zn 3d": 1, "the rest": 11}, "states_at_the_fermi_level_per_eV_per_atom_of_its_element": {"Zr 4d": 0.48, "Ru 4d": 1.02, "Zn 3d": 0.069, "B 2p": 0.12}}, "structure": {"cell": {"a": 9.291, "c": 3.082}, "sites": [["Zr", "4g", 0.1752, 0.6752, 0], ["Ru", "2c", 0, 0.5, 0.5], ["Ru", "8j", 0.0718, 0.2153, 0.5], ["Zn", "2a", 0, 0, 0], ["B", "4g", 0.3747, 0.8747, 0]], "relaxed_in": "r²SCAN", "starting_structure": "a calculated one from the Alexandria database"}, "ground_state": {"method": "r²SCAN", "program": "our DFT code", "energy_above_hull_meV_per_atom": 0, "magnetic_order": "none"}, "notes_on_the_results": {"notes": ["Within 1.5 eV of the Fermi level the density of states, per eV and atom and averaged over about 0.1 eV, is highest (1.11) at −1.30 eV. Within 1.5 eV of the Fermi level it is lowest (0.22) at +1.20 eV."]}, "run_times": {"this_property": ["Our DFT code, r²SCAN single point with density of states (20 atoms, 192 k-points, 1,029-point k-mesh for the density of states): 43 s on 16 vCPUs (AMD EPYC)."]}}